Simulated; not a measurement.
{"series": "on bare Al(111): a precursor of Mo dissociates at its bond to Cl", "what_changes": "the rest of the precursor", "about": "These values are gathered from the members' own records, and the series may have further members that aren't given here. A pair of members is compared in the methods that have both. The methods disagree on it if two put it in opposite orders, each by more than any stated margin, and it's otherwise too close to tell if one is within that margin. Signs are counted likewise. A percentage is null where the mean size is within the margin. Agreement between methods doesn't show that they're right.", "quantities": [{"quantity": "the barrier from the lowest earlier minimum on the surface to the saddle, in eV", "methods_and_checks": ["Plane-wave PAW DFT on slabs in the DFT code, with no zero-point terms. A learned potential proposed the structures, r²SCAN+rVV10 converged them, and any other method is a single point on those. This sort of step missed our check against measurements. Against 10 barriers from the gas to the dissociation of H₂, CH₄ and NH₃ on elemental metals, derived from experiments, r²SCAN+rVV10 was off by 0.34 eV on average (55% of their mean size), and too low in 9. Of 24 differences over 0.3 eV between those cases, r²SCAN+rVV10 had the right sign in 24, and was off by 0.26 eV (35%) on average. Most of the references are for a rigid face, where ours relaxes. That of H₂ on Ru is on the way in from the gas, where ours is a later saddle. No precursor was checked. RPBE has no dispersion term, so can put a state that dispersion binds, as it does a large adsorbed molecule, far too high. The methods' agreement is therefore also counted without it."], "members": [{"member": "MoCl₅", "r²SCAN+rVV10": 0.18, "rev-vdW-DF2": 0.06, "RPBE": 0.03}, {"member": "MoOCl₄", "note": "Its own record lists a doubt. Its saddle is very loose, or another motion's.", "r²SCAN+rVV10": 0.04, "rev-vdW-DF2": 0.04, "RPBE": 0.03}, {"member": "MoO₂Cl₂", "note": "A path with no barrier was found."}], "agreement": {"margin": 0.03, "all methods but RPBE": {"on_each_member's_sign": {"agree": 2, "disagree": 0}, "on_each_pair's_order": {"agree": 0, "disagree": 0, "too_close_to_tell": 1}}, "all methods": {"on_each_member's_sign": {"agree": 0, "disagree": 0, "too_close_to_tell": 2}, "on_each_pair's_order": {"agree": 0, "disagree": 0, "too_close_to_tell": 1}}, "rev-vdW-DF2 against r²SCAN+rVV10": {"on_each_member's_sign": {"agree": 2, "disagree": 0}, "on_each_pair's_order": {"agree": 0, "disagree": 0, "too_close_to_tell": 1}, "mean_difference": -0.06, "mean_absolute_difference_as_percent_of_the_mean_size": 54.5, "mean_absolute_difference_in_changes_between_members_as_percent_of_their_mean_size": 85.7}, "RPBE against r²SCAN+rVV10": {"on_each_member's_sign": {"agree": 0, "disagree": 0, "too_close_to_tell": 2}, "on_each_pair's_order": {"agree": 0, "disagree": 0, "too_close_to_tell": 1}, "mean_difference": -0.08, "mean_absolute_difference_as_percent_of_the_mean_size": 72.7, "mean_absolute_difference_in_changes_between_members_as_percent_of_their_mean_size": 100.0}}}, {"quantity": "the largest rise on the whole way from the reactants to the products, any desorption included, in eV", "methods_and_checks": ["Plane-wave PAW DFT on slabs in the DFT code, with no zero-point terms. A learned potential proposed the structures, r²SCAN+rVV10 converged them, and any other method is a single point on those. This sort of step missed our check against measurements. Against 10 barriers from the gas to the dissociation of H₂, CH₄ and NH₃ on elemental metals, derived from experiments, r²SCAN+rVV10 was off by 0.34 eV on average (55% of their mean size), and too low in 9. Of 24 differences over 0.3 eV between those cases, r²SCAN+rVV10 had the right sign in 24, and was off by 0.26 eV (35%) on average. Most of the references are for a rigid face, where ours relaxes. That of H₂ on Ru is on the way in from the gas, where ours is a later saddle. No precursor was checked. RPBE has no dispersion term, so can put a state that dispersion binds, as it does a large adsorbed molecule, far too high. The methods' agreement is therefore also counted without it."], "members": [{"member": "MoCl₅", "r²SCAN+rVV10": 0.18, "rev-vdW-DF2": 0.06, "RPBE": 0.03}, {"member": "MoOCl₄", "note": "Its own record lists a doubt. Its saddle is very loose, or another motion's.", "r²SCAN+rVV10": 0.04, "rev-vdW-DF2": 0.04, "RPBE": 0.03}, {"member": "MoO₂Cl₂", "note": "No saddle was found. Its own record lists a doubt.", "r²SCAN+rVV10": 0.0}], "agreement": {"margin": 0.03, "all methods but RPBE": {"on_each_member's_sign": {"agree": 2, "disagree": 0}, "on_each_pair's_order": {"agree": 0, "disagree": 0, "too_close_to_tell": 1}}, "all methods": {"on_each_member's_sign": {"agree": 0, "disagree": 0, "too_close_to_tell": 2}, "on_each_pair's_order": {"agree": 0, "disagree": 0, "too_close_to_tell": 1}}, "rev-vdW-DF2 against r²SCAN+rVV10": {"on_each_member's_sign": {"agree": 2, "disagree": 0}, "on_each_pair's_order": {"agree": 0, "disagree": 0, "too_close_to_tell": 1}, "mean_difference": -0.06, "mean_absolute_difference_as_percent_of_the_mean_size": 54.5, "mean_absolute_difference_in_changes_between_members_as_percent_of_their_mean_size": 85.7}, "RPBE against r²SCAN+rVV10": {"on_each_member's_sign": {"agree": 0, "disagree": 0, "too_close_to_tell": 2}, "on_each_pair's_order": {"agree": 0, "disagree": 0, "too_close_to_tell": 1}, "mean_difference": -0.08, "mean_absolute_difference_as_percent_of_the_mean_size": 72.7, "mean_absolute_difference_in_changes_between_members_as_percent_of_their_mean_size": 100.0}}}, {"quantity": "the saddle's energy from the gas, in eV", "methods_and_checks": ["Plane-wave PAW DFT on slabs in the DFT code, with no zero-point terms. A learned potential proposed the structures, r²SCAN+rVV10 converged them, and any other method is a single point on those. This sort of step missed our check against measurements. Against 10 barriers from the gas to the dissociation of H₂, CH₄ and NH₃ on elemental metals, derived from experiments, r²SCAN+rVV10 was off by 0.34 eV on average (55% of their mean size), and too low in 9. Of 24 differences over 0.3 eV between those cases, r²SCAN+rVV10 had the right sign in 24, and was off by 0.26 eV (35%) on average. Most of the references are for a rigid face, where ours relaxes. That of H₂ on Ru is on the way in from the gas, where ours is a later saddle. No precursor was checked. RPBE has no dispersion term, so can put a state that dispersion binds, as it does a large adsorbed molecule, far too high. The methods' agreement is therefore also counted without it."], "members": [{"member": "MoCl₅", "r²SCAN+rVV10": -3.64, "rev-vdW-DF2": -3.39, "RPBE": -2.05}, {"member": "MoOCl₄", "note": "Its own record lists a doubt. Its saddle is very loose, or another motion's.", "r²SCAN+rVV10": -3.3, "rev-vdW-DF2": -3.17, "RPBE": -1.67}, {"member": "MoO₂Cl₂", "note": "A path with no barrier was found."}], "agreement": {"margin": 0.03, "all methods but RPBE": {"on_each_member's_sign": {"agree": 2, "disagree": 0}, "on_each_pair's_order": {"agree": 1, "disagree": 0}}, "all methods": {"on_each_member's_sign": {"agree": 2, "disagree": 0}, "on_each_pair's_order": {"agree": 1, "disagree": 0}}, "rev-vdW-DF2 against r²SCAN+rVV10": {"on_each_member's_sign": {"agree": 2, "disagree": 0}, "on_each_pair's_order": {"agree": 1, "disagree": 0}, "mean_difference": 0.19, "mean_absolute_difference_as_percent_of_the_mean_size": 5.5, "mean_absolute_difference_in_changes_between_members_as_percent_of_their_mean_size": 35.3}, "RPBE against r²SCAN+rVV10": {"on_each_member's_sign": {"agree": 2, "disagree": 0}, "on_each_pair's_order": {"agree": 1, "disagree": 0}, "mean_difference": 1.61, "mean_absolute_difference_as_percent_of_the_mean_size": 46.4, "mean_absolute_difference_in_changes_between_members_as_percent_of_their_mean_size": 11.8}}}, {"quantity": "the adsorption energy, in eV", "methods_and_checks": ["Plane-wave PAW DFT on slabs in the DFT code, with no zero-point terms. A learned potential proposed the structures, r²SCAN+rVV10 converged them, and any other method is a single point on those. This sort of step missed our check against measurements. Against 10 barriers from the gas to the dissociation of H₂, CH₄ and NH₃ on elemental metals, derived from experiments, r²SCAN+rVV10 was off by 0.34 eV on average (55% of their mean size), and too low in 9. Of 24 differences over 0.3 eV between those cases, r²SCAN+rVV10 had the right sign in 24, and was off by 0.26 eV (35%) on average. Most of the references are for a rigid face, where ours relaxes. That of H₂ on Ru is on the way in from the gas, where ours is a later saddle. No precursor was checked. RPBE has no dispersion term, so can put a state that dispersion binds, as it does a large adsorbed molecule, far too high. The methods' agreement is therefore also counted without it."], "members": [{"member": "MoCl₅", "r²SCAN+rVV10": -3.82, "rev-vdW-DF2": -3.45, "RPBE": -2.08}, {"member": "MoOCl₄", "note": "Its own record lists a doubt.", "r²SCAN+rVV10": -3.34, "rev-vdW-DF2": -3.21, "RPBE": -1.71}], "agreement": {"margin": 0.03, "all methods but RPBE": {"on_each_member's_sign": {"agree": 2, "disagree": 0}, "on_each_pair's_order": {"agree": 1, "disagree": 0}}, "all methods": {"on_each_member's_sign": {"agree": 2, "disagree": 0}, "on_each_pair's_order": {"agree": 1, "disagree": 0}}, "rev-vdW-DF2 against r²SCAN+rVV10": {"on_each_member's_sign": {"agree": 2, "disagree": 0}, "on_each_pair's_order": {"agree": 1, "disagree": 0}, "mean_difference": 0.25, "mean_absolute_difference_as_percent_of_the_mean_size": 7.0, "mean_absolute_difference_in_changes_between_members_as_percent_of_their_mean_size": 50.0}, "RPBE against r²SCAN+rVV10": {"on_each_member's_sign": {"agree": 2, "disagree": 0}, "on_each_pair's_order": {"agree": 1, "disagree": 0}, "mean_difference": 1.68, "mean_absolute_difference_as_percent_of_the_mean_size": 47.1, "mean_absolute_difference_in_changes_between_members_as_percent_of_their_mean_size": 22.9}}}, {"quantity": "the reaction energy, in eV", "methods_and_checks": ["Plane-wave PAW DFT on slabs in the DFT code, with no zero-point terms. A learned potential proposed the structures, r²SCAN+rVV10 converged them, and any other method is a single point on those. This sort of step missed our check against measurements. Against 10 barriers from the gas to the dissociation of H₂, CH₄ and NH₃ on elemental metals, derived from experiments, r²SCAN+rVV10 was off by 0.34 eV on average (55% of their mean size), and too low in 9. Of 24 differences over 0.3 eV between those cases, r²SCAN+rVV10 had the right sign in 24, and was off by 0.26 eV (35%) on average. Most of the references are for a rigid face, where ours relaxes. That of H₂ on Ru is on the way in from the gas, where ours is a later saddle. No precursor was checked. RPBE has no dispersion term, so can put a state that dispersion binds, as it does a large adsorbed molecule, far too high. The methods' agreement is therefore also counted without it."], "members": [{"member": "MoCl₅", "r²SCAN+rVV10": -4.26, "rev-vdW-DF2": -4.17, "RPBE": -2.68}, {"member": "MoOCl₄", "note": "Its own record lists a doubt.", "r²SCAN+rVV10": -3.52, "rev-vdW-DF2": -3.37, "RPBE": -1.92}, {"member": "MoO₂Cl₂", "note": "Its own record lists a doubt.", "r²SCAN+rVV10": -2.32, "rev-vdW-DF2": -2.16, "RPBE": -0.85}], "agreement": {"margin": 0.03, "all methods but RPBE": {"on_each_member's_sign": {"agree": 3, "disagree": 0}, "on_each_pair's_order": {"agree": 3, "disagree": 0}}, "all methods": {"on_each_member's_sign": {"agree": 3, "disagree": 0}, "on_each_pair's_order": {"agree": 3, "disagree": 0}}, "rev-vdW-DF2 against r²SCAN+rVV10": {"on_each_member's_sign": {"agree": 3, "disagree": 0}, "on_each_pair's_order": {"agree": 3, "disagree": 0}, "mean_difference": 0.133, "mean_absolute_difference_as_percent_of_the_mean_size": 4.0, "mean_absolute_difference_in_changes_between_members_as_percent_of_their_mean_size": 3.6}, "RPBE against r²SCAN+rVV10": {"on_each_member's_sign": {"agree": 3, "disagree": 0}, "on_each_pair's_order": {"agree": 3, "disagree": 0}, "mean_difference": 1.55, "mean_absolute_difference_as_percent_of_the_mean_size": 46.0, "mean_absolute_difference_in_changes_between_members_as_percent_of_their_mean_size": 6.7}}}]}